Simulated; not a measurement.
{"formula": "Cs2CeS2Cl2", "space_group": "I4/mmm", "property": "Bader charges", "method": {"name": "r²SCAN+rVV10, with Bader's analysis of the density", "program": "our DFT code", "known_error": "In our tests on over 100 crystals, our DFT code's and VASP's mean charges of an element differed by 0.01 e in the median, and by about 0.3 e at most, in perchlorates, where our DFT code's match a calculation with all the electrons."}, "notes": ["A Bader charge is not an oxidation state: in a salt it's usually smaller, and in an alloy it also counts how the atoms share the space.", "Our own script averages the atoms' charges, and gives any maximum of the density on a bond between two like atoms of a non-metal or metalloid to those atoms."], "caution": "The crystal's structure or ground state is in some doubt; see the notes after the results.", "structure": {"cell": {"a": 5.304, "c": 17.392}, "sites": [["Cs", "4e", 0, 0, 0.3585], ["Ce", "2a", 0, 0, 0], ["S", "4c", 0, 0.5, 0], ["Cl", "4e", 0, 0, 0.1589]], "relaxed_in": "r²SCAN+rVV10", "starting_structure": "a calculated one from the Alexandria database"}, "values": {"mean_charges_e": {"Cs": 0.85, "Ce": 2.01, "S": -1.08, "Cl": -0.77}, "mean_basin_volumes_Å3": {"Cs": 38.7, "Ce": 18.2, "S": 31.8, "Cl": 37.0}}, "ground_state": {"method": "r²SCAN+rVV10", "program": "our DFT code", "energy_above_hull_meV_per_atom": 79, "magnetic_order": "none"}, "notes_on_the_results": {"notes": ["The basins leave out 5% of the cell, where the density is under 0.001 electrons per bohr³.", "The remaining notes are on the crystal's structure and ground state.", "At its size, the gap in r²SCAN+rVV10 is typically 20 to 40% too narrow, by our tests, and can be under half the real one."]}, "run_times": {"this_property": ["Our DFT code, r²SCAN+rVV10 single point with Bader charges (7 atoms, 147 k-points): 52 s on 4 vCPUs (Intel Xeon)."]}}